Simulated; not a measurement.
{"formula": "K2Co3S4", "space_group": "Fddd", "property": "electric field gradients and quadrupole couplings", "method": {"name": "r²SCAN", "program": "dft", "known_error": "In our tests on 74 crystals, none a known magnet or with a U, 83 quadrupole couplings lay typically 10% from the measured ones, but small ones can be far off, and in four salts with nearly degenerate d orbitals Fe's Mössbauer splittings were mostly 1.6 to 3 times too large."}, "notes": ["The gradients are for atoms at rest. Vzz is the tensor's principal value of largest size. A coupling is the size of eQVzz/h, for the isotope's tabulated quadrupole moment Q (Stone, IAEA, INDC(NDS)-0833, 2021). A site's number counts its element's sites in the structure's order.", "The gradients are those of the magnetic state, whose order, uneven filling of the orbitals or slight distortion can give a site a gradient or an asymmetry that the structure's symmetry forbids. Where it makes a site's atoms differ, the largest is given. An NQR line leaves out the hyperfine field of that order, which would split it.", "The remaining notes are on the crystal's structure and ground state.", "r²SCAN can choose the wrong magnetic order, or give one to a crystal that really has none."], "caution": "The crystal's structure or ground state is in some doubt; see the notes after the results.", "values": {"sites": {"K": {"Vzz_1e21_V_per_m2": -1.0, "asymmetry": 0.18, "isotope": "39K", "quadrupole_coupling_size_MHz": 1.45, "highest_NQR_line_MHz": 0.731}, "Co1": {"Vzz_1e21_V_per_m2": 7.19, "asymmetry": 0.36, "Vzz_axis": "along b", "isotope": "59Co", "quadrupole_coupling_size_MHz": 73.0, "highest_NQR_line_MHz": 15.4}, "Co2": {"Vzz_1e21_V_per_m2": 6.84, "asymmetry": 0.47, "Vzz_axis": "at 42° to its shortest bond (to S)", "isotope": "59Co", "quadrupole_coupling_size_MHz": 69.5, "highest_NQR_line_MHz": 14.5}, "S": {"Vzz_1e21_V_per_m2": -4.26, "asymmetry": 0.13, "isotope": "33S", "quadrupole_coupling_size_MHz": 7.15, "highest_NQR_line_MHz": 3.59}}}, "structure": {"origin_choice": 2, "cell": {"a": 5.622, "b": 9.805, "c": 26.771}, "sites": [["K", "16g", 0.125, 0.125, 0.5457], ["Co", "8a", 0.125, 0.125, 0.125], ["Co", "16g", 0.125, 0.125, 0.3744], ["S", "32h", 0.1213, 0.2916, 0.07]], "relaxed_in": "r²SCAN", "starting_structure": "a calculated one from the Open Quantum Materials Database"}, "ground_state": {"method": "r²SCAN", "program": "dft", "energy_above_hull_meV_per_atom": 28, "magnetic_order": "antiferromagnetic", "kind_of_order_is_decided_in_this_method": false}, "notes_on_the_results": {"notes": ["By Löwdin's projections, Co1's d orbitals hold 7.85 electrons, and dxy + dx²−y² − (dxz + dyz)/2 − dz² is +0.48, with z along the axis of Vzz; Co2's d orbitals hold 7.85 electrons, and dxy + dx²−y² − (dxz + dyz)/2 − dz² is +0.48, with z along the axis of Vzz. These counts move charge from anions to cations, so they compare only between sites with like neighbours, and to about 0.03 electron. A positive imbalance makes Vzz more positive, but uneven p orbitals, which aren't counted, often outweigh it.", "The remaining notes are on the crystal's structure and ground state.", "The crystal lies 28 meV per atom above another structure of this formula, one built by analogy with a form of K₂Mn₃S₄, in space group P2/c.", "The magnetic order is undecided, since the lowest states are too close to rank with confidence.", "The gap depends on the order: in r²SCAN and on the same k-points, another state, with a net moment of 3.0 μB per formula unit, has a gap that is 0.09 eV narrower.", "Without a U, the gap in r²SCAN of a compound with moments on an open d shell can be several times too narrow."]}, "run_times": {"this_property": ["r²SCAN single point with electric field gradients (18 atoms, 120 k-points, spin-polarised): 71 s on 16 vCPUs (Intel Xeon).", "r²SCAN single point (18 atoms, 120 k-points, spin-polarised): 32 s on 16 vCPUs (AMD EPYC).", "Together these used 27 vCPU-minutes."]}}